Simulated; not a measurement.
{"formula": "MgRhCuAu", "space_group": "Pmmm", "property": "plasma frequency and Fermi velocity", "method": {"name": "r²SCAN", "program": "The DFT code and BoltzTraP2 26.3.1", "known_error": "In our tests on 28 metals, its plasma frequencies missed the measured ones by 13% in the median and were mostly too high, most of all in the magnets Fe and FeSn, at 1.7 and 2.6 times the measured."}, "notes": ["BoltzTraP2 interpolated the bands from 1386 irreducible k-points. The sums over the Fermi surface are at 300 K, without spin–orbit coupling. The plasma frequency is Drude's, unscreened. All electrons are taken to have one mean free path λ, which isn't calculated. Correlations that make electrons heavier are left out."], "values": {"plasma_frequency_eV": 5.43, "rms_fermi_velocity_1e5_m_per_s": 5.36, "resistivity_times_mean_free_path_1e-16_ohm_m2": 10.1, "lowest_plasma_frequency_eV": 4.99, "highest_plasma_frequency_eV": 5.9, "resistivity_times_mean_free_path_along_best_axis_1e-16_ohm_m2": 9.84, "resistivity_times_mean_free_path_along_worst_axis_1e-16_ohm_m2": 10.6}, "structure": {"cell": {"a": 3.619, "b": 3.957, "c": 4.072}, "sites": [["Mg", "1a", 0, 0, 0], ["Rh", "1f", 0.5, 0.5, 0], ["Cu", "1g", 0, 0.5, 0.5], ["Au", "1d", 0.5, 0, 0.5]], "relaxed_in": "r²SCAN", "starting_structure": "a calculated one from the Alexandria database"}, "ground_state": {"method": "r²SCAN", "program": "dft", "energy_above_hull_meV_per_atom": 15, "magnetic_order": "none"}, "notes_on_the_results": {"notes": ["The plasma frequency is 5.90 eV along b, 5.37 along c and 4.99 along a, with a root mean square of 5.43. On their own k-mesh, these sums have 0.57 states per eV and atom at the Fermi level.", "The resistivity times λ is 9.84 × 10⁻¹⁶ Ω m² along b, 9.94 along c and 10.6 along a, with a harmonic mean of 10.1."]}, "run_times": {"this_property": ["r²SCAN single point with band energies, 4 runs (4 atoms, 720 k-points): from 11 s (bands at 205 k-points) to 16 s (bands at 546 k-points) on 4 vCPUs (AMD EPYC), summing to 56 s.", "r²SCAN single point with band energies (4 atoms, 720 k-points, bands at 1,386 k-points): 5 s on 16 vCPUs (AMD EPYC).", "BoltzTraP2, band interpolation and Boltzmann transport, 3 runs (4 atoms, 5 bands): from 10 s (205 irreducible k-points) to 19 s (1,386 irreducible k-points) on 4 vCPUs (AMD EPYC), summing to 42 s.", "Together these used 7.9 vCPU-minutes."]}}